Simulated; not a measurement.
{"formula": "BaCa2V2O8", "space_group": "R-3m", "property": "electric field gradients and quadrupole couplings", "method": {"name": "r²SCAN", "program": "dft", "known_error": "In our tests on 74 crystals, 83 quadrupole couplings of various elements lay typically 10% from the measured ones, and within 25% four times in five, though small ones can be far off."}, "notes": ["The gradients are for atoms at rest. Vzz is the tensor's principal value of largest size. A coupling is the size of eQVzz/h, for the isotope's tabulated quadrupole moment Q (Stone, IAEA, INDC(NDS)-0833, 2021). A site's number counts its element's sites in the structure's order.", "The remaining notes are on the crystal's structure and ground state.", "In our tests on thirteen oxides of pentavalent V, the gap in r²SCAN was from 13% narrower than the measured one to 30% wider, and more often wider."], "structure": {"cell": {"a": 5.562, "c": 19.699}, "sites": [["Ba", "3a", 0, 0, 0], ["Ca", "6c", 0, 0, 0.2007], ["V", "6c", 0, 0, 0.4095], ["O", "6c", 0, 0, 0.3222], ["O", "18h", 0.1677, 0.8323, 0.107]], "relaxed_in": "r²SCAN", "starting_structure": "a calculated one from the Open Quantum Materials Database"}, "values": {"sites": {"Ba": {"Vzz_1e21_V_per_m2": -25.3, "asymmetry": 0.0, "isotope": "137Ba", "quadrupole_coupling_size_MHz": 144, "highest_NQR_line_MHz": 72.1}, "Ca": {"Vzz_1e21_V_per_m2": -4.03, "asymmetry": 0.0, "isotope": "43Ca", "quadrupole_coupling_size_MHz": 3.97, "highest_NQR_line_MHz": 0.851}, "V": {"Vzz_1e21_V_per_m2": -1.78, "asymmetry": 0.0, "Vzz_axis": "along c (towards a neighbouring O)", "isotope": "51V", "quadrupole_coupling_size_MHz": 2.23, "highest_NQR_line_MHz": 0.478}, "O1": {"Vzz_1e21_V_per_m2": 1.45, "asymmetry": 0.0, "isotope": "17O", "quadrupole_coupling_size_MHz": 0.896, "highest_NQR_line_MHz": 0.269}, "O2": {"Vzz_1e21_V_per_m2": -2.74, "asymmetry": 0.18, "isotope": "17O", "quadrupole_coupling_size_MHz": 1.69, "highest_NQR_line_MHz": 0.505}}}, "ground_state": {"method": "r²SCAN", "program": "dft", "energy_above_hull_meV_per_atom": 39, "magnetic_order": "none"}, "notes_on_the_results": {"notes": ["By Löwdin's projections, V's d orbitals hold 3.30 electrons, and dxy + dx²−y² − (dxz + dyz)/2 − dz² is −0.03, with z along the axis of Vzz. These counts move charge from anions to cations, so they compare only between sites with like neighbours, and to about 0.03 electron. A positive imbalance makes Vzz more positive, but uneven p orbitals, which aren't counted, often outweigh it.", "The remaining notes are on the crystal's structure and ground state.", "The crystal lies 39 meV per atom above another structure of this formula, one from OQMD in space group R-3."]}, "run_times": {"this_property": ["r²SCAN single point with electric field gradients (13 atoms, 245 k-points): 10 s on 4 vCPUs (AMD EPYC).", "r²SCAN single point (13 atoms, 245 k-points): 10 s on 4 vCPUs (AMD EPYC).", "Together these used 80 vCPU-seconds."]}}